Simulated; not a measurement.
{"formula": "Pd2Si", "space_group": "P-62m", "property": "dilute substitutional solute", "of": {"solute": "As"}, "method": {"name": "r²SCAN supercell, relaxed in a fixed cell and corrected for its strain", "program": "dft", "known_error": "In pure non-magnetic metals, plain r²SCAN missed 22 measured heats of solution by 0.13 eV on average and up to 0.5, 32 changes of volume by 0.6 Å³ and up to 3.8, with transition metals' the worst, and 18 bindings with a vacancy by 0.07 eV and up to 0.2, and all three heats at saturation were 0.3 to 0.7 eV too high; no compound was checked."}, "notes": ["One atom of As took the place of one of Si or Pd in a supercell of 54 atoms that repeats every 9.5 Å, and the atoms were relaxed in the fixed cell. Each of four unlike sites was calculated.", "An element's sites are numbered in the order in which the structure lists them."], "structure": {"cell": {"a": 6.463, "c": 3.51}, "sites": [["Pd", "3f", 0.3937, 0, 0], ["Pd", "3g", 0.7355, 0, 0.5], ["Si", "1a", 0, 0, 0], ["Si", "2d", "1/3", "2/3", 0.5]], "relaxed_in": "r²SCAN", "starting_structure": "a measured one from the Crystallography Open Database"}, "values": {"replaces": "Si", "site": ["Si", "2d", "1/3", "2/3", 0.5], "heat_of_solution_from_its_element_eV": -0.63, "chemical_potential_of_the_replaced_atom_for_that_heat_from_its_element_eV": -1.28, "heat_of_solution_at_saturation_eV": -0.09, "change_of_volume_Å3_per_solute_atom": 4.1}, "ground_state": {"method": "r²SCAN", "program": "dft", "energy_above_hull_meV_per_atom": 0, "magnetic_order": "none"}, "notes_on_the_results": {"notes": ["Its heat of solution on Si2 is −0.63 eV, counted from black As (space group Cmce, not its usual form), so dissolving it gives off heat. That is for the growth of the host that favours the solute most, with a chemical potential, counted from the element at 0 K, of −1.28 eV for Si, in equilibrium with solid Pd₃Si from the Materials Project. The heat would be −0.22 eV on Si1, 1.39 eV on Pd1 and 2.08 eV on Pd2, in the growth that favours each. So those differences needn't be site preferences. The As prefers the site of Si2 to that of Pd1 by 2.66 eV where the host is grown poorest in Si, and the site of Si2 to that of Pd1 by 0.74 eV where it is poorest in Pd. At saturation the heat on Si2 is −0.09 eV, with chemical potentials, counted from the elements at 0 K, of −0.26 eV for As and −1.00 eV for Si, in equilibrium with solid Pd₄SiAs from Alexandria. That heat depends on how stable solid Pd₄SiAs really is, for which only a predicted structure was used. With little or no cost even then, it may dissolve far beyond the dilute limit, or form a compound that isn't listed.", "With the As on Si2, relaxing moves the nearest atoms: 9 Pd by 0.08 Å outwards on average. The As ends 0.02 Å off the site, and as nearest neighbours has 9 Pd at 2.43 to 2.78 Å. By the cell's stress and the host's bulk modulus, each atom of As would swell the crystal by 4.1 Å³, or 29% of a mean atom's volume. This state has no moments, and no run started with one on the solute.", "On Si1 the As would change the volume by +4.2 Å³, and has 9 Pd at 2.50 to 2.57 Å. On Pd1 it would change the volume by +6.4 Å³, and has 5 Si at 2.67 to 2.89 Å and 6 Pd at 2.68 to 3.00 Å. On Pd2 it would change the volume by +7.8 Å³, and has 4 Si at 2.50 to 2.70 Å and 6 Pd at 2.64 to 2.96 Å.", "No site between the atoms was calculated. Each cell was relaxed again after the As had been pushed 0.3 Å off its place, so that no symmetry could hold it. That gained no more than 0.02 eV. A lower form may still have been missed. Zero-point motion and the entropy of vibrations are left out."]}, "run_times": {"this_property": ["Choice of a supercell: 2 s on 16 vCPUs (AMD EPYC).", "r²SCAN single point, 3 runs (9 atoms, 1,458 k-points): 24 to 33 s each on 4 vCPUs, summing to 87 s.", "r²SCAN single point, 8 runs (54 atoms): from 49 s (3×3×3 k-mesh, spin-polarised) to 6.4 min (243 k-points) on 16 vCPUs (AMD EPYC), summing to 20 min.", "r²SCAN relaxation in a fixed cell, 12 runs (54 atoms, 3×3×3 k-mesh): from 31 s (4 steps) to 2.2 min (7 steps) on 16 vCPUs (AMD EPYC), summing to 15 min.", "Together these used 9.5 vCPU-hours.", "Its runs, timed or not, include those on the perfect crystal, but not any shared ones behind its elements' energies and its competing phases."]}}